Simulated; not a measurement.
{"formula": "Ti2TaGaC2", "space_group": "P6_3/mmc", "property": "electric field gradients and quadrupole couplings", "method": {"name": "r²SCAN", "program": "dft", "known_error": "In our tests on 74 crystals, 83 quadrupole couplings of various elements lay typically 10% from the measured ones, and within 25% four times in five, though small ones can be far off."}, "notes": ["The gradients are for atoms at rest. Vzz is the tensor's principal value of largest size. A coupling is the size of eQVzz/h, for the isotope's tabulated quadrupole moment Q (Stone, IAEA, INDC(NDS)-0833, 2021).", "Spin–orbit coupling is left out, which can move the gradients at and beside Ta. In our tests it moved some heavy elements' by next to nothing, and Bi's in Bi₂Se₃ by over half."], "caution": "Some of these results are doubtful; see the notes after them.", "values": {"sites": {"Ti": {"Vzz_1e21_V_per_m2": 1.98, "asymmetry": 0.0, "isotope": "49Ti", "quadrupole_coupling_size_MHz": 11.8, "highest_NQR_line_MHz": 2.53}, "Ta": {"Vzz_1e21_V_per_m2": -5.78, "asymmetry": 0.0, "isotope": "181Ta", "quadrupole_coupling_size_MHz": 443, "highest_NQR_line_MHz": 94.9}, "Ga": {"Vzz_1e21_V_per_m2": -14.7, "asymmetry": 0.0, "Vzz_axis": "along c", "isotope": "69Ga", "quadrupole_coupling_size_MHz": 60.6, "highest_NQR_line_MHz": 30.3}, "C": {"Vzz_1e21_V_per_m2": 0.35, "asymmetry": 0.0}}}, "structure": {"cell": {"a": 3.116, "c": 18.222}, "sites": [["Ti", "4f", "1/3", "2/3", 0.132], ["Ta", "2a", 0, 0, 0], ["Ga", "2b", 0, 0, 0.25], ["C", "4f", "1/3", "2/3", 0.573]], "relaxed_in": "r²SCAN", "starting_structure": "a guess, made by putting other elements into another crystal's structure, and relaxing or resizing it with learned potentials"}, "ground_state": {"method": "r²SCAN", "program": "dft", "energy_above_hull_meV_per_atom": 0, "magnetic_order": "none"}, "notes_on_the_results": {"notes": ["By Löwdin's projections, Ga's p orbital along the axis of Vzz holds 1.05 electrons, and the two across it 0.66 each on average. These counts move charge from anions to cations, so they compare only between sites with like neighbours, and to about 0.03 electron. In our tests such counts followed large changes of a gradient, but not always those of about 10%.", "At Ti, Ta and C, a coarser mesh of k-points may change the gradient by up to a quarter, or by 0.04 × 10²¹ V/m² where it is small."]}, "run_times": {"this_property": ["r²SCAN single point with electric field gradients (12 atoms, 1,600 k-points): 9 s on 16 vCPUs (AMD EPYC).", "r²SCAN single point with electric field gradients (12 atoms, 768 k-points): 16 s on 4 vCPUs (AMD EPYC).", "r²SCAN single point (12 atoms, 768 k-points): 19 s on 4 vCPUs (AMD EPYC).", "Together these used 4.7 vCPU-minutes."]}}